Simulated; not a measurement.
{"formula": "Ni9ZnSn2", "space_group": "P4/mmm", "property": "magnetic ground state among collinear orders", "method": {"name": "r²SCAN", "program": "dft", "known_error": "On metals of V to Ni other than oxides and halides in our tests, it told rightly whether a magnet has a net moment or is an antiferromagnet in 82 of 96, made strong magnets' net moments 14% too large on average, and gave moments to 13 of 22 that have no magnetic order. Its competing phases and elements may have used any of our builds. Put on one zero, their energies agreed within 0.13 meV per atom in nine of ten, but about one magnetic run in fifty ended in another state."}, "notes": ["The moments are spins alone, and a site's is that within a sphere whose radius is about 0.4 of its atom's shortest bond.", "A label such as Ni1 counts that element's sites, in the structure's order.", "The values with spin–orbit coupling rest on a further run, with no atom moved and the spins started along c. All the others leave it out.", "Moments that are too large can reverse the polarisation's sign, as they do in iron.", "In our tests r²SCAN made most magnetic metals' net moments too large, a few by over half. A weak moment can be several times too large, and even a large one may not be real."], "caution": "Some of these results are doubtful; see the notes after them.", "values": {"magnetic_order": "ferromagnetic", "kind_of_order_is_decided_in_this_method": false, "net_moment_μB_per_formula_unit": 2.06, "magnetisation_T": 0.17, "site_moments_μB": {"Ni1": 0.6, "Ni2": 0.11, "Ni3": 0.11, "Ni4": 0.36}, "spin_polarisation_at_fermi_level_percent": -66, "with_spin_orbit": {"sizes_of_spin_moments_μB": {"Ni": {"from": 0.13, "to": 0.6}}, "net_spin_moment_μB_per_formula_unit": 2.2}, "without_it_on_the_same_k_points": {"sizes_of_spin_moments_μB": {"Ni": {"from": 0.14, "to": 0.6}}, "net_spin_moment_μB_per_formula_unit": 2.24}, "list_of_orders": [{"order": "parallel spins", "energy_meV_per_magnetic_atom": 0}, {"order": "spins opposed in none of the Ni1–Ni1 pairs at 3.66 Å and all of the Ni4–Ni4 pairs at 7.45 Å", "energy_meV_per_magnetic_atom": 2.4}, {"order": "spins opposed in half of the Ni1–Ni1 pairs at 3.66 Å and none of the Ni4–Ni4 pairs at 7.45 Å (0.2 to 0.5 μB on only 3/5 of the Ni)", "energy_meV_per_magnetic_atom": 33}]}, "structure": {"cell": {"a": 3.662, "c": 10.787}, "sites": [["Ni", "1a", 0, 0, 0], ["Ni", "2e", 0, 0.5, 0.5], ["Ni", "2g", 0, 0, 0.3297], ["Ni", "4i", 0, 0.5, 0.1547], ["Zn", "1c", 0.5, 0.5, 0], ["Sn", "2h", 0.5, 0.5, 0.3261]], "relaxed_in": "r²SCAN", "starting_structure": "a calculated one from the Alexandria database"}, "ground_state": {"method": "r²SCAN", "program": "dft", "energy_above_hull_meV_per_atom": 18}, "notes_on_the_results": {"notes": ["By their coarse meshes of k-points, the list's energies can be several meV off.", "The polarisation is averaged over about 0.1 eV, and is negative since it favours the minority spin.", "The magnetic order is undecided, since the lowest states are too close to rank with confidence. One of them has opposed spins and no net moment, and the values are for another.", "This is the lowest state found from 16 collinear starts. The list's distances and energies, per magnetic atom, are from rougher runs with fewer k-points, on the structure relaxed from parallel spins. With the full k-points, and relaxed only where that promised a gain, the best other state lies 1.6 meV per magnetic atom higher. The list leaves out further states, from +34 up. The atoms that count as magnetic here are 5/9 of the Ni."]}}